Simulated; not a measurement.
{"formula": "NbCo6Al5", "space_group": "Cmmm", "property": "Bader charges", "method": {"name": "r²SCAN, with Bader's analysis of the density", "program": "our DFT code", "known_error": "In our tests on over 100 crystals, our DFT code's and VASP's mean charges of an element differed by 0.01 e in the median, and by about 0.3 e at most, in perchlorates, where our DFT code's match a calculation with all the electrons."}, "notes": ["Sites are numbered by element in the order of the structure's list, and are given only where an element's atoms differ by 0.05 e or more.", "A Bader charge is not an oxidation state: in a salt it's usually smaller, and in an alloy it also counts how the atoms share the space.", "Our own script averages the atoms' charges, and gives any maximum of the density on a bond between two like atoms of a non-metal or metalloid to those atoms.", "Electrons between the atoms, as in an electride, count as an atom's unless the density has a maximum there.", "The remaining notes are on the crystal's structure and ground state.", "r²SCAN puts the magnetic metals Cr, Fe and Co too low in energy beside many of their compounds, so one that has been made can seem unstable, most of all where that element is among its competing phases.", "r²SCAN can give a metal moments that are too large, or that the real one lacks, and can choose the wrong order."], "values": {"mean_charges_e": {"Nb": 1.04, "Co": -1.74, "Al": 1.88}, "charges_of_unlike_sites_e": {"Co1": -1.61, "Co2": -1.81}, "mean_basin_volumes_Å3": {"Nb": 12.6, "Co": 17.2, "Al": 5.7}}, "structure": {"cell": {"a": 4.118, "b": 12.365, "c": 5.672}, "sites": [["Nb", "2a", 0, 0, 0], ["Co", "4l", 0, 0.5, 0.2537], ["Co", "8n", 0, 0.1671, 0.2528], ["Al", "2d", 0, 0, 0.5], ["Al", "4i", 0, 0.3303, 0], ["Al", "4j", 0, 0.3333, 0.5]], "relaxed_in": "r²SCAN", "starting_structure": "a calculated one from the Alexandria database"}, "ground_state": {"method": "r²SCAN", "program": "our DFT code", "energy_above_hull_meV_per_atom": 39, "magnetic_order": "antiferromagnetic"}, "run_times": {"this_property": ["Our DFT code, r²SCAN single point with Bader charges (12 atoms, 576 k-points, spin-polarised): 96 s on 16 vCPUs (AMD EPYC)."]}}